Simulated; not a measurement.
{"formula": "Sc5SbSe5", "space_group": "C2/m", "property": "relaxed structure and formation energy", "method": {"name": "r²SCAN", "program": "dft", "known_error": "On compounds other than oxides and halides in our tests, it missed measured formation enthalpies by 0.06 eV per atom and volumes by 1.6% on average. Its competing phases and elements may have used any of our builds. Put on one zero, their energies agreed within 0.13 meV per atom in nine of ten, but about one magnetic run in fifty ended in another state."}, "notes": ["A learned potential took the relaxation's first steps, and DFT finished it. No distortion of lower symmetry was looked for, except any that an order of spins or orbitals brings, so the crystal may be unstable against one.", "The values with spin–orbit coupling rest on a further run, with no atom moved. All the others leave it out.", "The hull is built from a list of measured and predicted phases of these elements, in the same method. Most of those were relaxed by a learned potential and then loosely by DFT, which in a few left the potential's cell as it was.", "In our tests the cohesive energies of 22 transition metals missed by 0.4 eV per atom on average, and a compound carries its elements' errors in proportion.", "The states at the Fermi level are averaged over about 0.1 eV.", "A label such as Sc1 counts that element's sites, in the structure's order.", "The formation energy is relative to hcp Sc (ferromagnetic in r²SCAN, unlike the real metal; the moments lower that metal by about 40 meV per Sc atom), rhombohedral Sb and trigonal Se.", "Our list of phases has no other structure of this formula, so none was compared."], "structure": {"cell": {"a": 12.305, "b": 5.545, "c": 7.801, "beta": 108.23}, "sites": [["Sc", "2a", 0, 0, 0], ["Sc", "4i", 0.3316, 0, 0.6544], ["Sc", "4i", 0.3342, 0, 0.1802], ["Sb", "2b", 0, 0.5, 0], ["Se", "2d", 0, 0.5, 0.5], ["Se", "4i", 0.1647, 0, 0.3344], ["Se", "4i", 0.1714, 0, 0.8391]], "relaxed_in": "r²SCAN", "before_relaxation": {"source": "a calculated one from the Alexandria database", "space_group": "C2/m", "cell": {"a": 12.301, "b": 5.573, "c": 7.813, "beta": 108.2}, "sites": [["Sc", "2a", 0, 0, 0], ["Sc", "4i", 0.3308, 0, 0.6539], ["Sc", "4i", 0.3328, 0, 0.1798], ["Sb", "2b", 0, 0.5, 0], ["Se", "2d", 0, 0.5, 0.5], ["Se", "4i", 0.1629, 0, 0.3349], ["Se", "4i", 0.1708, 0, 0.8382]]}}, "values": {"formation_energy_eV_per_atom": -1.762, "energy_above_hull_meV_per_atom": 38, "cohesive_energy_eV_per_atom": 4.97, "band_gap_eV": 0.0, "states_at_fermi_level_per_eV_per_atom": 0.37, "unenhanced_sommerfeld_coefficient_mJ_per_K2_per_mol_of_atoms": 0.88, "density_g_per_cm3": 4.87, "volume_Å3_per_atom": 22.98, "magnetic_order": "none", "formation_energy_with_spin_orbit_eV_per_atom": -1.761, "band_gap_with_spin_orbit_eV": 0.0, "states_at_fermi_level_with_spin_orbit_per_eV_per_atom": 0.37, "dimensions_of_bonding": 3, "is_polar": false, "nearest_neighbours_Å": {"Sc–Se": 2.68, "Sc–Sb": 2.77}, "neighbours": {"Sc1": "4 Se (2 at 2.76 and 2 at 2.77 Å) and 2 Sb at 2.77 Å", "Sc2 and Sc3": "5 Se at 2.68 to 2.79 Å and 1 Sb at 2.82 to 2.84 Å", "Sb": "6 Sc (2 at 2.77, 2 at 2.82 and 2 at 2.84 Å) [octahedron]", "Se1": "4 Sc (2 at 2.68 and 2 at 2.70 Å)", "Se2": "5 Sc at 2.69 to 2.77 Å", "Se3": "5 Sc (1 at 2.77, 3 at 2.78 and 1 at 2.79 Å)"}, "shortest_distances_of_other_pairs_Å": {"Sc–Sc": 3.71}, "lowest_mixture_of_other_formulas": [{"formula": "Sc5Se6", "space_group": "C2/m", "share_of_atoms": 0.5, "formation_energy_eV_per_atom": -1.941, "structure_is_from": "Alexandria"}, {"formula": "Sc3Se4", "space_group": "C2/m", "share_of_atoms": 0.318, "formation_energy_eV_per_atom": -1.966, "structure_is_by_analogy": true}, {"formula": "ScSb", "space_group": "Fm-3m", "share_of_atoms": 0.182, "formation_energy_eV_per_atom": -1.121, "structure_is_from": "the Materials Project"}], "energy_above_that_mixture_meV_per_atom": 38}, "notes_on_the_results": {"notes": ["Through its 4 Se, Sc1 shares edges with 2 Sc, and corners with 12 Sc (Sc–Se–Sc 91 to 178°). Through its 5 Se, Sc2 shares edges with 5 Sc, and corners with 9 Sc (Sc–Se–Sc 92 to 180°). Through its 5 Se, Sc3 shares edges with 6 Sc, and corners with 7 Sc (Sc–Se–Sc 91 to 180°). That count leaves out Sb.", "No lower state came from starting with parallel spins."]}, "run_times": {"relaxation_and_ground_state": ["The learned potential PET-MAD, first guess at the structure, which DFT may not use (11 atoms): 12 s on 4 vCPUs (Intel Xeon).", "r²SCAN single point, 2 runs (11 atoms): 12 s (36 k-points, spin-polarised) and 14 s (162 k-points, light settings) on 4 vCPUs (AMD EPYC).", "r²SCAN single point, 3 runs (11 atoms): from 7 s (162 k-points, spin-polarised, light settings) to 12 s (405 k-points) on 16 vCPUs (AMD EPYC), summing to 29 s.", "r²SCAN relaxation (11 atoms, 180 k-points, 5 steps): 12 s on 16 vCPUs (AMD EPYC).", "r²SCAN single point with band energies (11 atoms, 200 k-points, bands at 282 k-points): 16 s on 16 vCPUs (AMD EPYC).", "r²SCAN single point with density of states (11 atoms, 72 k-points, 576-point k-mesh for the density of states): 9 s on 16 vCPUs (AMD EPYC).", "r²SCAN+SOC single point with density of states (11 atoms, 72 k-points, 576-point k-mesh for the density of states): 38 s on 16 vCPUs (AMD EPYC).", "Together these used 30 vCPU-minutes."]}}